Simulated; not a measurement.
{"formula": "SeO2", "space_group": "P4_12_12", "property": "band gap", "method": {"name": "HSE06, without phonons or spin–orbit coupling, but for the values that name the coupling", "program": "dft", "known_error": "In our tests on 150 semiconductors to which it gave 1 to 4 eV, HSE06 missed the measured gap by 0.3 eV on average, and was up to about 1 eV too narrow in ionic ones."}, "structure": {"cell": {"a": 4.967, "c": 7.152}, "sites": [["Se", "4a", 0.0624, 0.0624, 0], ["O", "8b", 0.1452, 0.253, 0.183]], "relaxed_in": "r²SCAN", "starting_structure": "a calculated one from the Alexandria database"}, "values": {"band_gap_eV": 3.72, "gap_type": "direct", "valence_top_at": "Γ", "conduction_bottom_at": "Γ", "least_direct_gap_eV": 3.72, "band_gap_with_spin_orbit_eV": 3.69}, "ground_state": {"method": "r²SCAN", "program": "dft", "energy_above_hull_meV_per_atom": 57, "band_gap_eV": 2.89, "magnetic_order": "none"}, "notes_on_the_results": {"notes": ["The gap with spin–orbit coupling is HSE06's, less the 0.03 eV that the coupling takes from the gap in r²SCAN on this structure.", "The remaining notes are on the crystal's structure and ground state.", "The crystal lies 57 meV per atom above another structure of this formula, a measured one (COD 9008418) in space group P4_2/mbc, whose strongest bonds, judged by their lengths, form chains."]}, "run_times": {"this_property": ["HSE06 single point (12 atoms, 64 k-points): 15 s on 16 vCPUs (AMD EPYC).", "r²SCAN+SOC single point with band energies (12 atoms, 64 k-points, with a search for the band edges over many further k-points): 24 s on 16 vCPUs (AMD EPYC).", "Together these used 10 vCPU-minutes.", "Of these, the runs added for a study of the band edges with spin–orbit coupling (methods run: r²SCAN+SOC) used 6.4 vCPU-minutes.", "A calculation may also rest on runs that weren't added for it."]}}